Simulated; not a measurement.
{"series": "adsorption of a growth species, as the top layers change (reaction: Sb₂(g) → Sb₂*; crystal: Si; face: (001)-2×1; cover: none)", "what_changes": "the top layers", "about": "These values are gathered from the members' own records, and the series may have further members that aren't given here. A pair of members is compared in the methods that have both. The methods disagree on it if two put it in opposite orders, each by more than any stated margin, and it's otherwise too close to tell if one is within that margin. Signs are counted likewise. A percentage is null where the mean size is within the margin. Agreement between methods doesn't show that they're right.", "quantities": [{"quantity": "the adsorption energy, in eV", "methods_and_checks": ["Plane-wave PAW DFT on slabs in the DFT code, with no zero-point terms. A learned potential proposed the structures, r²SCAN+rVV10 converged them, and any other method is a single point on those. This sort of step hasn't been checked against measurements. Where 17 of our saddles' energies from the gas were set against experiments, mostly for small molecules on silicon and metals, r²SCAN+rVV10 was off by 0.38 eV on average (70% of their mean size), and too low in 16. On the same structures the error was 0.30 eV (55%) in rev-vdW-DF2, 0.28 eV (51%) in RPBE. RPBE has no dispersion term, so can put a state that dispersion binds, as it does a large adsorbed molecule, far too high. The methods' agreement is therefore also counted without it."], "members": [{"member": "the crystal's own", "r²SCAN+rVV10": -4.68, "HSE06-D3(BJ)": -4.88, "rev-vdW-DF2": -4.11, "RPBE": -3.48}, {"member": "with its top layer of As", "note": "Its own record lists a doubt. It opens a bond of the surface's as it binds.", "r²SCAN+rVV10": -3.03, "HSE06-D3(BJ)": -3.51, "rev-vdW-DF2": -2.69, "RPBE": -1.79, "ωB97M-V": -3.09}, {"member": "with its top layer of Ge", "r²SCAN+rVV10": -3.69, "HSE06-D3(BJ)": -3.91, "rev-vdW-DF2": -3.07, "RPBE": -2.34}], "agreement": {"margin": 0.03, "all methods but RPBE": {"on_each_member's_sign": {"agree": 3, "disagree": 0}, "on_each_pair's_order": {"agree": 3, "disagree": 0}}, "all methods": {"on_each_member's_sign": {"agree": 3, "disagree": 0}, "on_each_pair's_order": {"agree": 3, "disagree": 0}}, "HSE06-D3(BJ) against r²SCAN+rVV10": {"on_each_member's_sign": {"agree": 3, "disagree": 0}, "on_each_pair's_order": {"agree": 3, "disagree": 0}, "mean_difference": -0.3, "mean_absolute_difference_as_percent_of_the_mean_size": 7.9, "mean_absolute_difference_in_changes_between_members_as_percent_of_their_mean_size": 17.0}, "rev-vdW-DF2 against r²SCAN+rVV10": {"on_each_member's_sign": {"agree": 3, "disagree": 0}, "on_each_pair's_order": {"agree": 3, "disagree": 0}, "mean_difference": 0.51, "mean_absolute_difference_as_percent_of_the_mean_size": 13.4, "mean_absolute_difference_in_changes_between_members_as_percent_of_their_mean_size": 17.0}, "RPBE against r²SCAN+rVV10": {"on_each_member's_sign": {"agree": 3, "disagree": 0}, "on_each_pair's_order": {"agree": 3, "disagree": 0}, "mean_difference": 1.26, "mean_absolute_difference_as_percent_of_the_mean_size": 33.2, "mean_absolute_difference_in_changes_between_members_as_percent_of_their_mean_size": 9.1}}}]}